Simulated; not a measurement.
{"material": "Two layers of MoS₂, parallel", "series": ["Two layers of MoS₂, parallel: the biaxial strain changes", "Two layers of MoS₂, parallel: the vertical pressure changes", "One layer on MoS₂, parallel, on a common lattice: the upper layer changes", "MoS₂ on one layer, parallel, on a common lattice: the lower layer changes", "Bilayers of one compound, trigonal prismatic (H), in which one layer is the mirror image of the other: the compound changes"], "method": "Plane-wave PAW DFT in VASP, with static nuclei and a dipole correction, for a free-standing stack. It's relaxed in r²SCAN+rVV10 at 380 eV and 12×12 k-points, and again in each of rev-vdW-DF2, optB86b-vdW and LDA, on that method's own lattice. The lattice is the lone layer's. HSE06-D3(BJ) gives single points on the r²SCAN+rVV10 structures, at 350 eV and 9×9 k-points. The RPA is a single point on PBEsol's orbitals at the r²SCAN+rVV10 structures, at 350 eV and 6×6 k-points in a cell 21 Å high, extrapolated from a response of up to 150 eV, without its long-wave term. Levels are generalised Kohn–Sham ones, on the mesh and the lines of symmetry, or for HSE06 on its mesh and at the main method's edges and valleys. Spin–orbit coupling is left out unless it's named, and starts with spin were tried in r²SCAN+rVV10. Each layer's type of structure is assumed, and it may never have been made in that form. The whole upper layer is shifted along the cell's long diagonal, and at each shift only its mean place in the plane is held. Each stacking keeps its symmetry, which in the hollows is threefold. Barriers and stresses are read from a Fourier series through those energies and slopes. Real bilayers switch by moving their walls, so the barrier gives no coercive field. The FFT grids are set by hand, so that compared runs share them, and VASP warns wherever one is under its accurate size.", "definitions": "In the eclipsed stacking the facing anions lie over each other, and the hollow ones are a third and two thirds of the cell's long diagonal from it. A stacking's letters are its planes' sites from the bottom, with capitals for the anions and a space between layers. Two layers are parallel if the sites run the same way from the first plane of each to its second. The binding energy is against the layers alone on the same lattice, per area of one interface, and a spacing is between the facing planes of atoms. The potential's step is the electrostatic potential in the vacuum above less that below, and so is positive where the dipole points up. An electron's vacuum level is that much higher below than above. The polarisation is the dipole per area, which is ε₀ times the step. The moved electrons are those that cross the middle of a gap as the layers are put together.", "known_errors": ["Against measurements, r²SCAN+rVV10's mean absolute error, as a share of their mean, is 16% for the steps of BN's and four dichalcogenides' parallel stacks of 2 to 6 layers (chiefly Wang et al., arXiv:2108.07659, and Cao et al., arXiv:2407.20303; 14 values, mostly too low; 18% in changes between like cases, with 13 of 16 the right way; mark met); 2.8% for a BN bilayer's steps up to 1.7 GPa (arXiv:2609.30491; 5 values, mostly too high; 13% in changes between like cases, with 10 of 10 the right way; mark met); 6% for the splittings at K between the layers of WSe₂ (2 values; 36% in changes between like cases, with 1 of 1 the right way; mark met); 7% for bilayers' shear modes (10 values, mostly too low; 29% in changes between like cases, with 4 of 4 the right way; mark met); 6% for their breathing modes (7 values, mostly too low; 48% in changes between like cases, with 5 of 5 the right way; mark met); 51% for a shear wall's width in WS₂ (Weston et al., arXiv:1911.12664, who don't define it; 1 value, too high; mark missed); 0.3% for hexagonal layers' lattice constants, against their bulk crystals' (11 values, mostly too high; 2.2% in changes between like cases, with 53 of 53 the right way; mark met); 1.6% for the distances between layers' middles, against their bulk crystals' (13 values, mostly too high; 3.4% in changes between like cases, with 67 of 67 the right way; mark met). The marks are our own, and were set beforehand.", "Barriers and binding energies weren't checked against measurements. In an early sample of these bilayers, the bridge's energy differs from the RPA's by 6% (40 cases, and 30% at worst) in r²SCAN+rVV10, and by 77% (40 cases, mostly above, and 124% at worst) in HSE06-D3(BJ). Neither the RPA nor HSE06-D3(BJ) has its own spacings, on which that energy depends steeply.", "The LDA has no long-range dispersion. Its binding energies in an early sample of bilayers differ from r²SCAN+rVV10's by 34% (144 cases, mostly below, and 50% at worst).", "In an early sample, Quantum ESPRESSO differs from VASP by 7% (47 cases, mostly below, and at worst −9.9 against +1.9 mV) in the step, and 11% (56 cases, mostly below, and 18% at worst) in the bridge's energy. Each such percentage is the sum of the differences' sizes over the sum of the values'. A later case can differ by more than the sample's worst.", "A Janus layer's own step differs between the codes through Quantum ESPRESSO's potentials, which were made for PBE. In one MoSSe layer its step is 11% under VASP's with PseudoDojo's and 5% over with SG15's, while harder potentials move VASP's by under 2%.", "Band edges and gaps weren't checked against measurements. These methods' gaps, HSE06's included, are usually under a free layer's quasiparticle gap."], "layers_from_the_bottom": [{"layer": "MoS₂", "structure": "trigonal prismatic (H)", "r²SCAN+rVV10": {"own_lattice_constant_A": 3.171, "strain_percent": 0.0, "size_of_its_own_step_V": 0.0}}], "symmetry": "The two hollow stackings are each other's mirror images, with the same energy and opposite dipoles. So only the first is listed, and the bridge and the eclipsed stacking have no vertical dipole.", "lattice_constant_A": {"r²SCAN+rVV10": 3.171, "rev-vdW-DF2": 3.163, "optB86b-vdW": 3.161, "LDA": 3.12}, "binding_energy_in_the_lower_hollow_meV_per_A2": {"r²SCAN+rVV10": 21.47, "LDA": 12.79}, "stackings": {"first hollow": {"sites": "AbA BcB", "spacing_A": {"r²SCAN+rVV10": 3.111, "rev-vdW-DF2": 3.021, "optB86b-vdW": 3.041, "LDA": 2.889}, "potential's_step_mV": {"r²SCAN+rVV10": -54.0, "rev-vdW-DF2": -62.6, "optB86b-vdW": -59.2, "LDA": -84.1, "HSE06-D3(BJ)": -49.7}, "upward_force_left_on_the_upper_layer_eV_per_A_per_cell": {"HSE06-D3(BJ)": -0.121}, "electrons_moved_up_1e12_per_cm2": {"r²SCAN+rVV10": [1.7]}, "rise_of_the_mean_potential_at_the_atoms_between_the_layers_mV": {"r²SCAN+rVV10": -53.0, "rev-vdW-DF2": -60.9, "rev-vdW-DF2 with spin–orbit coupling": -60.8, "optB86b-vdW": -57.2, "LDA": -81.6, "HSE06": -48.6}, "shear_mode_of_rigid_layers_per_cm": {"r²SCAN+rVV10": 21.1, "rev-vdW-DF2": 22.6, "optB86b-vdW": 22.0, "LDA": 26.0}, "breathing_mode_of_rigid_layers_per_cm": {"r²SCAN+rVV10": 35.9, "rev-vdW-DF2": 37.1, "optB86b-vdW": 36.3, "LDA": 37.8}, "gap_eV": {"r²SCAN+rVV10": 1.3, "rev-vdW-DF2": 1.266, "rev-vdW-DF2 with spin–orbit coupling": 1.235, "optB86b-vdW": 1.297, "LDA": 1.166, "HSE06": 1.715}, "valence_and_conduction_edges_against_the_vacuum_above_eV": {"r²SCAN+rVV10": [-5.736, -4.436], "rev-vdW-DF2": [-5.738, -4.472], "rev-vdW-DF2 with spin–orbit coupling": [-5.735, -4.5], "optB86b-vdW": [-5.71, -4.413], "LDA": [-5.649, -4.483], "HSE06": [-5.979, -4.263]}, "their_places": {"r²SCAN+rVV10": ["Γ, with 47% and 53% on the layers from the bottom", "K, with 100% and 0% on the layers from the bottom"], "rev-vdW-DF2 with spin–orbit coupling": ["Γ, with 46% and 54% on the layers from the bottom", "0.53 of the way from Γ to K, with 62% and 38% on the layers from the bottom"], "HSE06": ["Γ, with 47% and 53% on the layers from the bottom", "K, with 100% and 0% on the layers from the bottom"]}, "splitting_of_the_top_two_filled_levels_at_K_meV": {"r²SCAN+rVV10": 58.0, "rev-vdW-DF2": 68.0, "rev-vdW-DF2 with spin–orbit coupling": 68.0, "optB86b-vdW": 64.0, "LDA": 93.0, "HSE06": 54.0}}, "bridge": {"sites": "midway between the hollows", "energy_over_the_first_hollow_meV_per_cell": {"r²SCAN+rVV10": 14.51, "LDA": 19.56, "HSE06-D3(BJ)": 24.96, "RPA@PBEsol": 13.3}, "spacing_A": {"r²SCAN+rVV10": 3.219, "LDA": 3.041}, "upward_force_left_on_the_upper_layer_eV_per_A_per_cell": {"HSE06-D3(BJ)": -0.112}}, "eclipsed": {"sites": "AbA AbA", "energy_over_the_first_hollow_meV_per_cell": {"r²SCAN+rVV10": 68.29, "optB86b-vdW": 68.89, "LDA": 69.71, "HSE06-D3(BJ)": 116.19}, "spacing_A": {"r²SCAN+rVV10": 3.715, "rev-vdW-DF2": 3.633, "optB86b-vdW": 3.638, "LDA": 3.658}, "upward_force_left_on_the_upper_layer_eV_per_A_per_cell": {"HSE06-D3(BJ)": -0.09}}}, "sliding_between_the_hollows": {"change_in_the_step_from_the_first_to_the_second_mV": {"r²SCAN+rVV10": 108.0, "rev-vdW-DF2": 125.3, "optB86b-vdW": 118.3, "LDA": 168.2, "HSE06-D3(BJ)": 99.4}, "half_the_change_in_polarisation_pC_per_m": {"r²SCAN+rVV10": 0.478, "rev-vdW-DF2": 0.555, "optB86b-vdW": 0.524, "LDA": 0.744, "HSE06-D3(BJ)": 0.44}, "methods_agree_on_that_change's_sign": "yes", "barrier_from_the_lower_hollow_meV_per_cell": {"r²SCAN+rVV10": 14.51, "LDA": 19.56}, "barrier_from_the_lower_hollow_meV_per_A2": {"r²SCAN+rVV10": 1.666, "LDA": 2.32}, "largest_shear_stress_out_of_the_lower_hollow_MPa": {"r²SCAN+rVV10": 461.0, "optB86b-vdW": 495.0, "LDA": 662.0}}, "lone_wall_between_opposite_domains": {"model": "These are worked out from each method's sliding curve and the layer's stiffness, by the continuum Frenkel–Kontorova model of two flat sheets that share the strain, and not from a cell with a wall in it. A shear wall runs along the slip, and a tensile one across it. The width is the slip over its steepest gradient.", "layer's_C11_and_C12_N_per_m": {"r²SCAN+rVV10": [144.5, 36.0], "rev-vdW-DF2": [137.9, 32.2], "optB86b-vdW": [138.8, 32.5], "LDA": [146.7, 33.5]}, "shear_wall's_energy_eV_per_nm": {"r²SCAN+rVV10": 0.918, "rev-vdW-DF2": 0.96, "optB86b-vdW": 0.939, "LDA": 1.103}, "shear_wall's_width_nm": {"r²SCAN+rVV10": 4.13, "rev-vdW-DF2": 3.83, "optB86b-vdW": 3.94, "LDA": 3.51}, "tensile_wall's_energy_eV_per_nm": {"r²SCAN+rVV10": 1.499, "rev-vdW-DF2": 1.551, "optB86b-vdW": 1.518, "LDA": 1.775}, "tensile_wall's_width_nm": {"r²SCAN+rVV10": 6.73, "rev-vdW-DF2": 6.19, "optB86b-vdW": 6.36, "LDA": 5.66}}, "r²SCAN+rVV10_along_the_long_diagonal": {"shift_from_the_eclipsed_stacking_A": [0.0, 0.915, 1.831, 2.289, 2.746], "energy_meV_per_cell": [68.29, 43.19, 0.0, 8.28, 14.51], "spacing_A": [3.715, 3.458, 3.111, 3.165, 3.219], "potential's_step_mV": [0.0, -8.7, -54.0, -35.2, 0.0]}, "second_code": {"method": "rev-vdW-DF2 in Quantum ESPRESSO, with PseudoDojo's norm-conserving potentials at 90 Ry, on VASP's structures", "bridge's_energy_over_the_first_hollow_meV_per_cell": {"Quantum ESPRESSO": 15.75}, "first_hollow's_step_mV": {"VASP": -62.6, "Quantum ESPRESSO": -63.0}}, "r²SCAN+rVV10_structure_in_the_first_hollow": {"cell_A": [[2.7463, -1.5856, 0.0], [2.7463, 1.5856, 0.0], [0.0, 0.0, 24.0]], "fractional_positions": {"S": "0.0000 0.0000 0.3053; 0.0000 0.0000 0.4352; 0.3333 0.3333 0.5648; 0.3333 0.3333 0.6947", "Mo": "0.3333 0.3333 0.3702; 0.6667 0.6667 0.6297"}}, "run_times": ["rev-vdW-DF2 single point in Quantum ESPRESSO, 2 runs (6 atoms): 231 to 232 s each on 16 vCPUs (AMD EPYC)."]}